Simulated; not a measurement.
{"formula": "K2S2", "space_group": "P6_3/mmc", "property": "electric field gradients and quadrupole couplings", "method": {"name": "r²SCAN+rVV10", "program": "dft", "known_error": "In our tests on 74 crystals, 83 quadrupole couplings of various elements lay typically 10% from the measured ones, and within 25% four times in five, though small ones can be far off."}, "notes": ["The gradients are for atoms at rest. Vzz is the tensor's principal value of largest size. A coupling is the size of eQVzz/h, for the isotope's tabulated quadrupole moment Q (Stone, IAEA, INDC(NDS)-0833, 2021). A site's number counts its element's sites in the structure's order.", "The remaining notes are on the crystal's structure and ground state.", "The gap in r²SCAN+rVV10 is typically 20 to 30% too narrow, by our tests."], "values": {"sites": {"K1": {"Vzz_1e21_V_per_m2": 1.16, "asymmetry": 0.0, "Vzz_axis": "along c", "isotope": "39K", "quadrupole_coupling_size_MHz": 1.69, "highest_NQR_line_MHz": 0.843}, "K2": {"Vzz_1e21_V_per_m2": 0.65, "asymmetry": 0.0, "Vzz_axis": "along c", "isotope": "39K", "quadrupole_coupling_size_MHz": 0.949, "highest_NQR_line_MHz": 0.475}, "S": {"Vzz_1e21_V_per_m2": 28.4, "asymmetry": 0.0, "isotope": "33S", "quadrupole_coupling_size_MHz": 47.7, "highest_NQR_line_MHz": 23.9}}}, "structure": {"cell": {"a": 5.039, "c": 10.597}, "sites": [["K", "2a", 0, 0, 0], ["K", "2c", "1/3", "2/3", 0.25], ["S", "4f", "1/3", "2/3", 0.6488]], "relaxed_in": "r²SCAN+rVV10", "starting_structure": "a calculated one from the Alexandria database"}, "ground_state": {"method": "r²SCAN+rVV10", "program": "dft", "energy_above_hull_meV_per_atom": 8, "magnetic_order": "none"}, "notes_on_the_results": {"notes": ["The remaining notes are on the crystal's structure and ground state.", "The crystal lies 8 meV per atom above another structure of this formula, one from the Materials Project in space group P-62m."]}, "run_times": {"this_property": ["r²SCAN+rVV10 single point with electric field gradients (8 atoms, 256 k-points): 18 s on 4 vCPUs (Intel Xeon)."]}}